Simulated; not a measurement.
{"formula": "Ba3SmRu2O9", "space_group": "P6_3/mmc", "property": "effective masses", "method": {"name": "r²SCAN without spin–orbit coupling or phonons, as the bare bands' conductivity masses, averaged over each edge's carriers at 300 K", "program": "Our DFT code and BoltzTraP2 26.3.1", "known_error": "We have no test on magnets or on bands as narrow as its holes', whose masses depend strongly on the functional, and whose real carriers often hop as small polarons."}, "notes": ["A carrier's mass is the harmonic mean over directions.", "The distance to the next band is the least at one k-point, among the states within 0.1 eV of the edge.", "The masses are averaged over magnetic domains.", "Real 4f levels, which are left out, can lie within the gap, and then take the place of a band edge.", "The moments are held in their order, which a real crystal may have lost at 300 K. Another order, even of nearly the same energy, can halve or double a heavy mass.", "The remaining notes are on the crystal's structure and ground state.", "Sm is calculated as trivalent, with its 4f electrons held in the core, so their moment and levels are left out. Its PAW file is pslibrary's, regenerated with an added f projector that was set by agreement with VASP.", "Sm's empty 4f level may really lie below the conduction band, and narrow the gap.", "r²SCAN can choose the wrong magnetic order, or give one to a crystal that really has none."], "caution": "Some of these results are doubtful; see the notes after them.", "structure": {"cell": {"a": 5.942, "c": 14.7}, "sites": [["Ba", "2b", 0, 0, 0.25], ["Ba", "4f", "1/3", "2/3", 0.1032], ["Sm", "2a", 0, 0, 0], ["Ru", "4f", "1/3", "2/3", 0.6632], ["O", "6h", 0.5108, 0.0216, 0.25], ["O", "12k", 0.1771, 0.3542, 0.5917]], "relaxed_in": "r²SCAN", "starting_structure": "a measured one from the Crystallography Open Database"}, "values": {"electron_mass_mₑ": 1.8, "electron_masses_by_direction_mₑ": {"in the ab plane": 2.2, "along c": 1.3}, "electron_density_of_states_mass_mₑ": 2.4, "effective_density_of_conduction_states_at_300_K_per_cm3": 9.1e+19, "distance_to_the_next_conduction_band_of_its_spin_eV": 0.06, "hole_mass_mₑ": 12, "hole_masses_by_direction_mₑ": {"in the ab plane": 12, "along c": 14}, "hole_density_of_states_mass_mₑ": 10, "effective_density_of_valence_states_at_300_K_per_cm3": 8.4e+20, "distance_to_the_next_valence_band_of_its_spin_eV": 0.0}, "ground_state": {"method": "r²SCAN", "program": "our DFT code", "energy_above_hull_meV_per_atom": 0, "magnetic_order_without_4f_moments": "antiferromagnetic"}, "notes_on_the_results": {"notes": ["The gap of these bands, 0.58 eV, is well under HSE06's, 1.46, but HSE06 can overstate the gaps of such compounds, so either may be the nearer.", "The real crystal may be a metal, without these band edges.", "The magnetic cell is twice as large as the crystal's primitive cell. That folds the bands, so the next band can be the same one, brought from another wavevector.", "The remaining notes are on the crystal's structure and ground state.", "Without a U, the gap in r²SCAN of a compound with moments on an open d shell can be several times too narrow.", "The ground state leaves out spin–orbit coupling, which is strong on Ru, and can change or remove the moments, and with them the order and any gap."]}, "run_times": {"this_property": ["Our DFT code, r²SCAN single point with band energies, 9 runs (60 atoms, 72 k-points, spin-polarised): from 87 s (bands at 18 k-points) to 6.8 min (bands at 160 k-points) on 16 vCPUs (AMD EPYC), summing to 41 min.", "BoltzTraP2, band interpolation and Boltzmann transport (60 atoms, 20 bands, 272 irreducible k-points): 9 s on 4 vCPUs (AMD EPYC).", "Together these used 11 vCPU-hours."]}}